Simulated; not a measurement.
{"film": "amorphous In–Zn oxide (In:Zn = 1:1)", "defect": "two H in an oxygen vacancy", "method": "Plane-wave PAW DFT in VASP 6.6.1, with the potentials In_d, Ga_d_GW, Zn, O and H, at 450 eV, in a periodic amorphous cell of about 72 metal atoms, made self-consistent at the one k-point (¼, ¼, ¼). Each run begins with a rough one in PBEsol, which in a charged cell gives a BRMIX warning, as it starts from neutral atoms. Every run is a single point at a structure that r²SCAN relaxed in our DFT code, in a cell that a learned potential had quenched. A defect's structure is a minimum from a search about one site. It needn't be the lowest there, nor its charge the stable one. The cell has one defect for about 100 O, and a uniform background cancels any charge. Its O are matched to the perfect film's by the least movement, which also names any vacant site, and a distance from the defect is from the nearest of that site and its H. r²SCAN and LAK are meta-GGAs, and HSE06 is a screened hybrid. A quadrupole coupling, as NMR sees it, is C_Q = eQV_zz/h, where V_zz is the largest principal value in size of the electric field gradient at the nucleus, with the atoms at rest and no spin. η is that tensor's asymmetry, from 0 to 1, and near 1 the sign of C_Q means little. Q is 2.85783 for ²H, −25.58 for ¹⁷O, 772 for ¹¹⁵In, 107 for ⁷¹Ga and 122 for ⁶⁷Zn, in mb (Pyykkö, Mol. Phys. 116, 1328, 2018), the last good to 8%. The cores are frozen, so their polarisation is left out. The atoms described are any H, any hydroxyl's O, the nearest metal to any H on metal and, where electrons are trapped, the nearby metal or pair of metals whose spheres gain most s electrons in r²SCAN. Beside an H, those must also match the metals that hold the electrons in our DFT code. If that leaves no O or no metal, the most changed one is added, which is that within 4 Å whose 1s level the defect moves most, up or down. In, Ga and Zn count as bonded to O within 2.65, 2.35 and 2.5 Å, and to H within 2.45, 2.2 and 2.25, and H to O within 1.3.", "film's_making": "The film is modelled by 7 cubic, periodic and stoichiometric cells of 162 atoms, with no surface and no hydrogen of their own. A learned potential cooled each from a melt, at 10 K/ps from 1,900 to 700 K, at no pressure. 5 more of this film's cells were dropped for beginning to crystallise. r²SCAN relaxed the cells to zero pressure, though a cube keeps a shear stress of about 1 GPa, and aged them: it put a vacancy (neutral, and +2) or a proton at each O, or a hydride beside each metal atom, relaxed, undid that and relaxed again, and kept any form that was over 0.04 eV lower with no O–O or metal–metal bond. A wider search can still find lower ones. A sputtered or ALD film isn't made so, and its structure may differ.", "known_errors": "Against PySCF's r²SCAN with all electrons in 11 small molecules, the gradients at In, Ga and Zn were on average 10 to 12% too small with the usual potentials, and 2 to 4% with semicore ones, which free the next s and p shells. With either they were about 4% too small at O, and 3% too large at H. In four cells of amorphous InGaZnO₄, semicore potentials raised In's by 10%, Ga's by 9% and Zn's by 4%. No value here is corrected for that. In five defects' cells with the usual potentials, a cutoff of 600 eV or four k-points moved an element's in r²SCAN by under 1% on average. No larger cell was tried, and no second code has repeated a film.", "lab_check": "Against seven measured couplings of Zn, Ga and O in crystalline oxides and hydroxides, r²SCAN's median miss was 20%, which misses our bar of 15%, LAK's 20% and HSE06's 18%. r²SCAN's were 20 to 26% too small at three Ga, 43% at the one Zn, and up to 17% too large at three O. With semicore potentials, which we tried afterwards, its median miss was 18%. We found none at In or H, or in a film.", "series": "Quadrupole couplings: pairs of H in oxygen vacancies in amorphous In–Zn oxide (In:Zn = 1:1)", "cell": {"name": "cell 6, site 82", "atoms_with_no_defect": "In36 Zn36 O90", "side_Å": 12.78, "film's_density_g/cm³": 6.32}, "charge": "+2", "hydrogen_is": "one H on metal and a hydroxyl", "metals_about_the_vacant_site_in_the_perfect_film": "In3", "atoms_within_4_Å_of_the_defect_or_described_below,_by_their_numbers_in_this_cell,_xyz_in_Å": "the vacant site: 0.54 -0.09 -0.41; H 161: 0.00 0.00 0.00; H 162: 1.90 1.75 -0.78; O 160: 1.65 1.34 -1.67; O 112: 2.11 2.91 0.36; In 1: -0.60 1.03 -1.49; In 33: 0.46 -0.44 1.89; In 2: 3.22 1.98 -2.92; In 28: 2.01 -0.85 -2.49; O 100: 0.05 -0.43 -3.06; Zn 51: -2.65 -0.11 0.70; O 149: -1.53 -1.18 1.96; O 135: 4.61 1.06 -1.50; O 157: 2.84 -1.83 -0.91; O 82: 0.04 1.60 2.46; Zn 36: 3.50 4.14 -0.09; O 145: 1.53 -2.20 1.48; O 143: -1.08 2.79 -0.27; O 142: -2.71 0.47 -1.26; In 4: 0.50 4.20 0.33; Zn 67: 3.28 -1.33 0.88; O 92: 2.62 0.28 2.13; In 15: 2.03 2.36 2.46; Zn 71: -1.52 2.45 1.72; O 89: -1.98 -2.31 -1.73; O 110: 0.32 4.94 -1.69; Zn 50: 1.14 -3.68 0.34; O 144: 3.32 0.14 -3.94; O 116: -3.23 1.68 1.22; O 122: -0.96 2.11 -3.32; O 128: 1.50 2.48 -4.54; Zn 47: 5.72 1.88 -0.16; Zn 46: -2.32 -2.94 1.22; In 6: 0.16 3.93 -3.62", "about_this_form": ["The film doesn't go back once this defect is undone, so its changes include a lasting rearrangement."], "nuclei": [{"nucleus": "²H of atom 161", "is": "an H on metal", "neighbours_(and_how_many_O_each_metal_has)": "In at 1.91 Å (5 O), In at 1.99 Å (5 O); nearest O at 2.70 and 2.75 Å", "C_Q_MHz": {"r²SCAN": 0.059, "LAK": 0.062, "HSE06": 0.061}, "η": {"r²SCAN": 0.05, "LAK": 0.06, "HSE06": 0.05}}, {"nucleus": "²H of atom 162", "is": "a hydroxyl's H", "neighbours_(and_how_many_O_each_metal_has)": "nearest O at 1.009 and 1.64 Å; its O has In at 2.11 Å (5 O), In at 2.28 Å (5 O), In at 2.36 Å (5 O)", "C_Q_MHz": {"r²SCAN": 0.179, "LAK": 0.176, "HSE06": 0.179}, "η": {"r²SCAN": 0.11, "LAK": 0.12, "HSE06": 0.12}}, {"nucleus": "¹⁷O of atom 160", "is": "a hydroxyl's O", "neighbours_(and_how_many_O_each_metal_has)": "In at 2.11 Å (5 O), In at 2.28 Å (5 O), In at 2.36 Å (5 O); H at 1.009 Å", "from_the_defect_Å": 1.01, "in_the_perfect_film": "In at 2.03 Å (4 O), In at 2.23 Å (5 O), In at 2.30 Å (6 O), In at 2.32 Å (6 O)", "moved_from_there_Å": 1.37, "in_the_perfect_film_in_r²SCAN": {"C_Q_MHz": -4.52, "η": 0.43}, "C_Q_MHz": {"r²SCAN": 4.07, "LAK": -3.97, "HSE06": 4.27}, "η": {"r²SCAN": 0.85, "LAK": 0.98, "HSE06": 0.79}}, {"nucleus": "¹¹⁵In of atom 1", "is": "the nearest metal to an H on metal", "neighbours": "O at 2.15, 2.19, 2.20, 2.24 and 2.28 Å; H at 1.91 Å; nearest metal Zn at 3.14 Å", "from_the_defect_Å": 1.91, "in_the_perfect_film": "O at 2.12, 2.12, 2.20, 2.22, 2.24 and 2.30 Å; nearest metal Zn at 3.08 Å", "moved_from_there_Å": 0.28, "in_the_perfect_film_in_r²SCAN": {"C_Q_MHz": -163, "η": 0.58}, "C_Q_MHz": {"r²SCAN": -131, "LAK": -131, "HSE06": 135}, "η": {"r²SCAN": 0.98, "LAK": 0.95, "HSE06": 0.99}}], "other_atoms_within_4_Å": {"columns": "the atom (and its neighbours), its distance from the defect in Å, C_Q in MHz in the perfect film in r²SCAN, the same here in r²SCAN, LAK and HSE06, and η here in r²SCAN", "rows": ["O 112 (In2Zn) 1.64 4.01 2.52 2.43 2.61 0.24", "In 33 (5 O and 1 H, was 6 O) 1.99 -77 110 109 121 0.94", "In 2 (5 O, was 4 O) 2.53 -319 -273 -271 -288 0.10", "In 28 (5 O) 2.65 284 -231 -229 -246 0.31", "O 100 (In3Zn) 2.71 2.34 -2.19 -2.00 -2.38 0.32", "Zn 51 (4 O) 2.75 21.5 23.8 24.3 24.2 0.73", "O 149 (InZn3) 2.76 1.61 1.22 1.17 1.26 0.20", "O 135 (In2Zn) 2.89 4.96 4.96 4.62 5.19 0.18", "O 157 (In2Zn, was In3Zn) 2.92 1.85 5.24 4.90 5.48 0.55", "O 82 (In2Zn2) 2.94 2.05 2.18 2.03 2.32 0.50", "Zn 36 (4 O) 2.95 34.7 49.4 50.3 49.9 0.15", "O 145 (InZn3) 3.00 -1.68 -2.19 -2.01 -2.37 0.60", "O 143 (In3Zn) 3.01 -1.86 -2.86 -2.73 -3.04 0.29", "O 142 (In3Zn) 3.03 1.40 1.52 1.46 1.66 0.67", "In 4 (5 O) 3.03 -326 -349 -347 -374 0.75", "Zn 67 (4 O) 3.28 30.4 31.8 32.3 32.3 0.75", "O 92 (In3Zn2) 3.30 1.24 -0.80 -0.75 0.87 0.98", "In 15 (6 O) 3.30 -63 110 109 116 0.81", "Zn 71 (4 O) 3.36 21.0 22.5 22.9 22.6 0.65", "O 89 (In2Zn) 3.50 5.09 5.24 4.89 5.46 0.17", "O 110 (In4) 3.68 -2.13 -0.84 0.72 -1.00 0.99", "Zn 50 (4 O) 3.71 34.5 40.1 40.9 40.7 0.61", "O 144 (In3Zn, was In4) 3.82 2.31 5.33 4.95 5.64 0.50", "O 116 (In2Zn2) 3.84 -1.49 -1.38 -1.28 -1.46 0.69", "O 122 (In2Zn2) 3.84 2.31 2.93 2.82 3.05 0.60", "O 128 (In2Zn2, was InZn2) 3.86 1.95 2.41 2.35 2.51 0.98", "Zn 47 (4 O) 3.87 17.5 16.4 16.8 16.8 0.66", "Zn 46 (4 O) 3.94 34.4 35.1 35.9 35.3 0.21", "In 6 (5 O, was 6 O) 3.99 213 335 329 354 0.19"]}, "run_times": ["r²SCAN ground state, with core levels and field gradients, in VASP, 2 runs (162 to 163 atoms): 517 to 620 s each on 16 vCPUs (AMD EPYC, Intel Xeon).", "LAK ground state, with core levels and field gradients, in VASP (163 atoms): 821 s on 16 vCPUs (AMD EPYC).", "HSE06 ground state, with core levels and field gradients, in VASP (163 atoms): 2,374 s on 16 vCPUs (AMD EPYC)."]}